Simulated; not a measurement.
{"formula": "BAsO4", "space_group": "I-4", "property": "dielectric response", "method": {"name": "r²SCAN perturbation theory, at 0 K", "program": "dft", "known_error": "In our tests against measurements, in r²SCAN, electronic permittivities of main-group and closed-shell compounds were typically 4% too high (65 crystals), and static ones under 20 were 4% off (85, mostly measured at room temperature)."}, "notes": ["The indices and the reflectance, at normal incidence, hold well below the gap and above the vibrations, and the polarisability is by Clausius and Mossotti's relation. A single permittivity is a mean over directions, and the single index and the reflectance follow from the mean electronic permittivity. The principal indices are listed lowest first, and the birefringence is their spread.", "Tensors have x along a and y in the plane of a and b, and a Born tensor is that of the atom at its site's listed position, with a row for each direction of the field.", "The listed frequencies are harmonic, at Γ and transverse, with each degenerate set given once. Stability away from Γ wasn't calculated.", "The static permittivity is for a cell that keeps its shape, so it leaves out any part from a piezoelectric strain.", "The remaining notes are on the crystal's structure and ground state.", "The gap in r²SCAN is typically 20 to 30% too narrow, by our tests."], "values": {"static_permittivity": 5.43, "electronic_permittivity": 2.85, "ionic_permittivity": 2.57, "refractive_index": 1.69, "principal_refractive_indices": [1.684, 1.684, 1.7], "birefringence": 0.016, "reflectance_below_the_gap": 0.066, "electronic_polarisability_Å3_per_formula_unit": 6.25, "static_permittivity_tensor": [[5.13, 0, 0], [0, 5.13, 0], [0, 0, 6.02]], "electronic_permittivity_tensor": [[2.84, 0, 0], [0, 2.84, 0], [0, 0, 2.89]], "born_charges_e": [{"site": "B", "mean": 2.74, "tensor": [[2.7, -0.94, 0], [0.94, 2.7, 0], [0, 0, 2.82]]}, {"site": "As", "mean": 3.71, "tensor": [[3.65, 0.45, 0], [-0.45, 3.65, 0], [0, 0, 3.83]]}, {"site": "O", "mean": -1.61, "tensor": [[-1.12, -0.03, -0.12], [-0.28, -2.06, -0.86], [-0.21, -0.81, -1.66]]}], "infrared_active_frequencies_cm-1": [216, 369, 479, 579, 803, 844, 902, 921], "permittivity_that_each_adds": [0.23, 0.62, 0.43, 0.0, 0.0, 0.12, 0.42, 0.75], "other_optical_frequencies_cm-1": [390, 495, 980], "highest_polar_longitudinal_frequency_cm-1": 1112}, "measured": ["Measured: refractive index 1.68 (tetragonal, at 589 nm)."], "structure": {"cell": {"a": 4.486, "c": 6.813}, "sites": [["B", "2a", 0, 0, 0], ["As", "2c", 0, 0.5, 0.25], ["O", "8g", 0.1579, 0.2246, 0.1175]], "relaxed_in": "r²SCAN", "starting_structure": "a measured one from the Crystallography Open Database"}, "ground_state": {"method": "r²SCAN", "program": "dft", "energy_above_hull_meV_per_atom": 0, "magnetic_order": "none"}, "notes_on_the_results": {"notes": ["Of the 2.57 that the ions add to the mean permittivity, 0.75 comes from the vibration at 921 cm⁻¹ (kinetic energy 50% B and 49% O), 0.62 from that at 369 cm⁻¹ (66% O and 34% As) and 0.43 from that at 479 cm⁻¹ (57% O, 32% As and 11% B). The lowest vibration that adds 0.1 or more is at 216 cm⁻¹ (95% O), and adds 0.23. The polar vibrations' mean frequency, weighted by what each adds and taken over inverse squares, is 445 cm⁻¹.", "The lowest optical vibration's kinetic energy is 95% O, and the highest one's 100% O.", "The remaining notes are on the crystal's structure and ground state.", "An estimate puts this formula's other structure higher. It rests on a stored DFT result in the DFT code's r²SCAN+rVV10, shifted by a fit to the scale of the DFT code's r²SCAN. Only the shift depends on a structure that a learned potential relaxed."]}, "run_times": {"this_property": ["r²SCAN DFPT Γ-point phonons, permittivity and Born charges with their ground state (6 atoms, 5×5×5 k-mesh, 5×5×5 k-mesh for the density and further k-points of its own for the field's response): 17 s on 4 vCPUs (AMD EPYC)."]}}